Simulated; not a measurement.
{"formula": "Y4Al2O9", "space_group": "P2_1/c", "property": "effective masses", "method": {"name": "r²SCAN without spin–orbit coupling or phonons, as the bare bands' conductivity masses, averaged over each edge's carriers at 300 K", "program": "The DFT code and BoltzTraP2 26.3.1", "known_error": "We have no test on bands as narrow as its holes', whose masses depend strongly on the functional, and whose real carriers often hop as small polarons, while in our tests the electrons' masses of 12 semiconductors were 8% off HSE06's."}, "notes": ["A carrier's mass is the harmonic mean over directions.", "The distance to the next band is the least at one k-point, among the states within 0.1 eV of the edge.", "Coordinates of k are in the reciprocal axes of the conventional cell.", "The remaining notes are on the crystal's structure and ground state.", "The gap in r²SCAN is typically 20 to 30% too narrow, by our tests."], "values": {"electron_mass_mₑ": 0.52, "electron_masses_by_direction_mₑ": {"at 8° from the normal to the bc plane": 0.49, "across that direction": 0.54}, "electron_density_of_states_mass_mₑ": 0.51, "effective_density_of_conduction_states_at_300_K_per_cm3": 9.1e+18, "conduction_bottom_at": "Γ", "distance_to_the_next_conduction_band_eV": 0.78, "hole_mass_mₑ": 9.9, "hole_masses_by_direction_mₑ": {"along a": 4.7, "along b": 20, "normal to the ab plane": 24}, "hole_density_of_states_mass_mₑ": 14, "effective_density_of_valence_states_at_300_K_per_cm3": 1.3e+21, "valence_top_at": "zone-boundary point k = (0.5, 0.5, 0)", "distance_to_the_next_valence_band_eV": 0.0}, "structure": {"cell": {"a": 7.373, "b": 10.47, "c": 11.136, "beta": 108.53}, "sites": [["Y", "4e", 0.0232, 0.0956, 0.3064], ["Y", "4e", 0.1624, 0.621, 0.5845], ["Y", "4e", 0.3394, 0.1272, 0.9382], ["Y", "4e", 0.476, 0.6098, 0.2146], ["Al", "4e", 0.217, 0.1798, 0.6277], ["Al", "4e", 0.3459, 0.6777, 0.886], ["O", "4e", 0.0738, 0.2349, 0.4807], ["O", "4e", 0.0777, 0.506, 0.3932], ["O", "4e", 0.2115, 0.0171, 0.653], ["O", "4e", 0.2107, 0.7366, 0.2526], ["O", "4e", 0.2309, 0.2387, 0.2687], ["O", "4e", 0.304, 0.5185, 0.8389], ["O", "4e", 0.3628, 0.731, 0.0378], ["O", "4e", 0.4334, 0.2391, 0.6163], ["O", "4e", 0.436, 0.5074, 0.608]], "relaxed_in": "r²SCAN", "starting_structure": "a measured one from the Crystallography Open Database"}, "ground_state": {"method": "r²SCAN", "program": "dft", "energy_above_hull_meV_per_atom": 20, "magnetic_order": "none"}, "notes_on_the_results": {"notes": ["Two bands meet at the valence top."]}, "run_times": {"this_property": ["r²SCAN single point with band energies, 5 runs (60 atoms, 12 k-points): from 23 s (bands at 26 k-points) to 3.5 min (bands at 320 k-points) on 16 vCPUs (AMD EPYC), summing to 10 min.", "BoltzTraP2, band interpolation and Boltzmann transport (60 atoms, 20 bands, 433 irreducible k-points): 5 s on 4 vCPUs (AMD EPYC).", "Together these used 2.8 vCPU-hours."]}}